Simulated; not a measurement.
{"material": "amorphous Hf₇₂Al₂₈ oxide", "family": "amorphous high-κ oxides", "design": {"base": "Hf", "second": "Al", "second_percent": 28, "third": null, "third_percent": 0, "fourth": null, "fourth_percent": 0, "nitrogen": 0}, "nominal_atomic_percent": {"Al": 9.79, "Hf": 25.17, "O": 65.03}, "method": "One cell of this glass, which learned potentials quenched from the melt and DFT then relaxed. One cell's values scatter about the glass's. Springs kept the hot anions from pairing. So fast a quench leaves more disorder than a real glass has, and the composition may really crystallise or unmix. VASP then calculated the cells in r²SCAN+rVV10 at one k-point, without spin. A cell counts as relaxed if no force is over 0.15 eV/Å. A learned potential proposes how the ions follow a strain or a field, and directions in which it slides are pinned. That can leave one cell's modulus a fifth too high. The moduli are Voigt's averages, an upper bound. Neighbours are counted within 1.32 times the cation's usual distance to its three nearest anions, and their means are over the cations. The mean bond length averages each kind of bond's median. The formation energy is from the elements' crystals and molecules, whose runs had their own cutoff and k-meshes, with no correction. The electrons' responses are plain r²SCAN's. The spectrum is of independent electrons on a finer mesh, with the empty bands raised by HSE06's shift. Tauc's line is fitted where α is 30,000 to 200,000 per cm, and no gap is given where it ends well below the cells' lowest transitions. The index is at 633 nm, from ε∞ in a finite field, with that spectrum's dispersion.", "check_against_measurements": {"summary": "Against measurements on dense films and bulk glasses of oxides and oxynitrides, this method's mean error, and its root-mean-square error in a change, were: density 1% low and 5% (45 cases); Young's modulus 18% low and 21% (29 cases); index 1% high and 3% (34 cases); dielectric constant κ 3% low and 37% (76 cases); Tauc gap 13% low and 23% (31 cases, and 1 with no value). Over amorphous materials of all sorts, they were 1% high and 2% for 50 bond lengths, and 1% high and 13% for 53 coordination numbers. No formation energy or thermal conductivity was compared.", "properties": {"density": {"bar": "met", "least_change_taken_as_resolved": "12%"}, "Young's modulus": {"bar": "missed, with an error in a change of 21% (23% among films), against a bar of 11% and 64% for predicting no change", "least_change_taken_as_resolved": "26%"}, "refractive index": {"bar": "missed, with an error in a change of 4.1% among films, against a bar of 3.5% and 19% for predicting no change", "least_change_taken_as_resolved": "7%"}, "dielectric constant κ": {"bar": "missed, with an error in a change of 37% (45% among films), against a bar of 15% and 90% for predicting no change", "least_change_taken_as_resolved": "57%"}, "Tauc gap": {"bar": "missed, with an error in a change of 23%, against a bar of 9% and 39% for predicting no change", "least_change_taken_as_resolved": "26%"}, "mean bond length": {"bar": "missed, with an error in a change of 2.7% among films, against a bar of 2% and 22% for predicting no change", "least_change_taken_as_resolved": "4%"}, "mean coordination number": {"bar": "missed, with an error in a change of 13% (15% among films), against a bar of 10% and 69% for predicting no change", "least_change_taken_as_resolved": "17%"}}}, "atoms_in_the_cell": {"Al": 10, "Hf": 26, "O": 67}, "density_g_per_cm3": 8.333, "youngs_modulus_gpa": 190.914, "mean_coordination": 6.056, "mean_bond_length_angstrom": 2.05, "formation_energy_ev_per_atom": -3.632, "static_dielectric_constant": 17.508, "refractive_index": 2.021, "tauc_gap_ev": 5.738, "bulk_modulus_gpa": 152.706, "shear_modulus_gpa": 73.904, "electronic_dielectric_constant": 3.98, "hse06_gap_between_levels_at_gamma_ev": 5.331, "failures": [], "structure_from_the_learned_potential": {"cubic_cell_side_angstrom": 10.616, "positions_angstrom": {"Al": [[10.408, 7.112, 4.185], [0.188, 5.77, 7.084], [8.438, 3.472, 3.242], [7.832, 5.887, 8.192], [8.088, 5.599, 5.315], [5.702, 7.377, 6.468], [5.438, 4.396, 3.812], [2.566, 8.206, 6.406], [1.096, 2.289, 10.13], [2.175, 8.235, 3.56]], "Hf": [[6.789, 1.224, 4.601], [0.049, 8.089, 8.757], [1.503, 3.277, 3.0], [2.605, 0.422, 1.564], [3.648, 7.999, 9.832], [5.539, 10.386, 7.375], [7.66, 8.75, 4.328], [8.337, 3.317, 10.509], [2.941, 0.486, 4.95], [9.739, 8.516, 1.471], [3.681, 5.623, 1.578], [10.307, 10.339, 5.667], [2.362, 0.257, 8.42], [7.286, 6.187, 1.972], [3.015, 4.979, 8.78], [4.518, 2.378, 10.018], [4.894, 2.892, 6.431], [2.934, 5.394, 5.131], [7.004, 8.567, 9.712], [0.607, 5.448, 0.164], [6.661, 0.807, 1.372], [1.135, 2.849, 6.665], [4.896, 8.797, 2.154], [8.502, 2.924, 6.884], [9.182, 0.393, 8.967], [9.946, 0.939, 2.264]], "O": [[5.106, 9.114, 8.984], [0.531, 10.134, 1.41], [6.354, 7.711, 3.027], [4.642, 1.18, 1.235], [1.126, 1.951, 1.325], [9.406, 6.669, 7.988], [3.948, 7.204, 5.815], [2.556, 6.324, 10.577], [0.487, 0.864, 9.277], [8.255, 10.556, 5.209], [10.195, 4.062, 7.158], [8.898, 7.09, 3.001], [8.407, 2.251, 8.768], [1.573, 0.726, 6.574], [4.308, 1.191, 8.28], [7.785, 4.904, 9.588], [6.433, 2.436, 0.041], [10.104, 2.984, 2.883], [7.72, 1.86, 2.749], [8.341, 4.418, 1.64], [7.9, 7.365, 0.522], [10.438, 3.589, 10.403], [1.604, 6.772, 4.586], [8.684, 9.871, 2.534], [9.636, 8.531, 4.973], [6.627, 7.174, 8.118], [3.073, 2.498, 5.878], [4.843, 0.694, 5.546], [9.944, 1.522, 6.751], [0.976, 5.595, 8.86], [8.729, 1.143, 0.446], [4.924, 4.807, 5.542], [0.312, 0.672, 4.029], [2.737, 1.24, 10.249], [1.584, 4.93, 1.842], [7.144, 7.027, 5.44], [9.132, 9.205, 10.0], [7.346, 4.867, 3.876], [8.29, 2.777, 4.918], [0.618, 7.941, 2.746], [7.297, 10.222, 8.477], [3.573, 4.013, 0.062], [3.43, 9.346, 0.757], [9.833, 5.868, 5.349], [6.318, 9.581, 0.712], [3.508, 4.468, 3.377], [1.813, 9.243, 5.11], [4.989, 7.197, 0.619], [6.145, 10.358, 3.245], [5.558, 2.75, 4.292], [6.642, 1.777, 6.733], [1.894, 2.926, 8.586], [1.117, 7.427, 7.1], [10.08, 9.643, 7.643], [3.436, 9.632, 7.088], [3.871, 6.67, 8.332], [3.506, 7.275, 2.78], [5.568, 5.036, 2.129], [4.642, 3.751, 8.279], [1.239, 3.892, 4.828], [6.088, 9.066, 5.978], [10.537, 7.25, 0.073], [2.131, 4.881, 6.874], [7.602, 4.792, 6.813], [1.904, 9.018, 9.171], [2.739, 1.64, 3.282], [3.274, 9.764, 3.225]]}}, "structure_relaxed_by_dft": {"cubic_cell_side_angstrom": 10.604, "positions_angstrom": {"Al": [[10.391, 7.103, 4.172], [0.184, 5.764, 7.072], [8.433, 3.478, 3.242], [7.815, 5.882, 8.191], [8.076, 5.583, 5.316], [5.679, 7.356, 6.453], [5.432, 4.406, 3.82], [2.563, 8.194, 6.409], [1.103, 2.287, 10.117], [2.175, 8.218, 3.562]], "Hf": [[6.782, 1.222, 4.585], [0.054, 8.071, 8.755], [1.513, 3.265, 2.99], [2.615, 0.417, 1.565], [3.644, 7.98, 9.827], [5.543, 10.377, 7.365], [7.639, 8.737, 4.333], [8.324, 3.311, 10.504], [2.94, 0.484, 4.953], [9.722, 8.512, 1.465], [3.678, 5.608, 1.577], [10.294, 10.314, 5.665], [2.366, 0.259, 8.407], [7.279, 6.182, 1.956], [3.008, 4.976, 8.766], [4.516, 2.375, 10.002], [4.893, 2.88, 6.427], [2.919, 5.376, 5.125], [7.003, 8.563, 9.691], [0.602, 5.436, 0.171], [6.668, 0.793, 1.368], [1.121, 2.842, 6.66], [4.898, 8.793, 2.155], [8.484, 2.917, 6.883], [9.179, 0.399, 8.947], [9.94, 0.941, 2.266]], "O": [[5.094, 9.106, 8.971], [0.528, 10.131, 1.4], [6.352, 7.697, 3.02], [4.641, 1.155, 1.232], [1.146, 1.953, 1.322], [9.384, 6.665, 7.974], [3.935, 7.212, 5.777], [2.555, 6.301, 10.549], [0.498, 0.863, 9.265], [8.243, 10.549, 5.199], [10.177, 4.055, 7.159], [8.896, 7.076, 2.98], [8.387, 2.254, 8.767], [1.562, 0.723, 6.57], [4.311, 1.202, 8.252], [7.776, 4.918, 9.603], [6.426, 2.431, 0.052], [10.094, 2.981, 2.864], [7.696, 1.88, 2.743], [8.352, 4.426, 1.643], [7.897, 7.376, 0.517], [10.43, 3.572, 10.391], [1.594, 6.753, 4.57], [8.651, 9.879, 2.513], [9.613, 8.516, 4.961], [6.614, 7.169, 8.104], [3.066, 2.492, 5.878], [4.849, 0.697, 5.537], [9.915, 1.503, 6.766], [0.96, 5.599, 8.852], [8.723, 1.147, 0.447], [4.909, 4.828, 5.55], [0.32, 0.684, 4.031], [2.748, 1.231, 10.234], [1.588, 4.934, 1.85], [7.131, 7.011, 5.433], [9.138, 9.198, 9.984], [7.334, 4.866, 3.873], [8.292, 2.781, 4.911], [0.612, 7.957, 2.75], [7.299, 10.212, 8.463], [3.564, 4.001, 0.071], [3.421, 9.323, 0.762], [9.817, 5.86, 5.34], [6.302, 9.56, 0.701], [3.508, 4.452, 3.376], [1.796, 9.23, 5.112], [4.983, 7.176, 0.619], [6.129, 10.346, 3.231], [5.557, 2.768, 4.323], [6.641, 1.769, 6.726], [1.901, 2.923, 8.58], [1.112, 7.413, 7.085], [10.079, 9.625, 7.629], [3.437, 9.635, 7.055], [3.858, 6.672, 8.293], [3.498, 7.266, 2.769], [5.561, 5.029, 2.133], [4.628, 3.748, 8.276], [1.231, 3.862, 4.825], [6.08, 9.051, 5.967], [10.533, 7.243, 0.081], [2.104, 4.872, 6.867], [7.58, 4.782, 6.816], [1.912, 8.999, 9.149], [2.75, 1.636, 3.284], [3.275, 9.75, 3.238]]}}, "run_times": ["melt and quench on the learned potential PET-MAD-S 1.6 (with VASP's single points, to correct its pressure), 3 runs (100 to 103 atoms): 6,638 to 7,335 s each on 4 vCPUs (AMD EPYC).", "r²SCAN+rVV10 relaxation in VASP, 6 runs (100 to 103 atoms): 352 to 799 s each on 16 vCPUs (AMD EPYC).", "r²SCAN response to a field in VASP, 4 runs (100 to 103 atoms): 691 to 1,791 s each on 16 vCPUs (AMD EPYC, Intel Xeon).", "r²SCAN+rVV10 force constants in VASP, 4 runs (100 to 103 atoms): 511 to 853 s each on 16 vCPUs (AMD EPYC).", "r²SCAN+rVV10 elastic constants in VASP, 6 runs (100 to 103 atoms): 725 to 1,774 s each on 16 vCPUs (AMD EPYC, Intel Xeon).", "HSE06 levels in VASP, 4 runs (100 to 103 atoms): 146 to 278 s each on 16 vCPUs (AMD EPYC).", "r²SCAN optical spectrum in VASP, 4 runs (100 to 103 atoms): 496 to 836 s each on 16 vCPUs (AMD EPYC).", "melt and quench on the learned potential PET-MAD-S 1.6, 3 runs (100 to 103 atoms): 4,710 to 4,910 s each on 4 vCPUs (AMD EPYC)."]}